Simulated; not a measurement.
{"film": "Ru", "face": "Ru(10-11)", "precursor": "RuO4", "co_reactants": ["SiH4"], "about": "A calculated cycle of thermal atomic layer deposition (ALD), in growth on one face of the film itself, so it says nothing of nucleation on another material. Its values are calculated, and use a measurement only where they say so. The precursor and the process may never have been tried, and volatility wasn't calculated. * marks an adsorbed species, (g) a gas and (s) a solid. Formulas show which atoms are joined, and no multiple bonds.", "caveat": "In rev-vdW-DF2's tests of this slab with Cl, CO and an adatom, a finer k-mesh than the energies' moved an energy of adsorption by up to 0.02 eV (1.0%), a wider cell (where the site was the same) by 0.008 eV (0.4%), and more held layers by 0.09 eV (4.8%), where the percentages are of those energies' mean size.", "series": ["Thermal ALD on Ru(10-11) with SiH4, in which the metal's precursor changes", "Thermal ALD on Ru(10-11) from RuO4, in which the co-reactant changes", "Thermal ALD from RuO4 and SiH4, in which the film or its face changes"], "conditions": "RuO4 at 10 Pa for 2 s, then SiH4 at 100 Pa for 10 s, each followed by 5 s in vacuum.", "method": {"slab": "The slab was cut from the crystal at rev-vdW-DF2's lattice (a = 2.711, c = 4.276 Å), and is 6.5 Å thick, with its lowest 50% of atoms held. In rev-vdW-DF2 its surface energy is 10% above that of the lowest face that was tried, (0001).", "dft": "Plane-wave PAW DFT in our DFT code. Each adsorbed fragment and each step was calculated alone on a slab about 11 to 14 Å wide. Learned potentials proposed poses and paths, and rev-vdW-DF2 gave the structures and the adsorbates' harmonic vibrations. r²SCAN+rVV10, optB88-vdW and RPBE are single points on those. optB88-vdW is close kin to rev-vdW-DF2, so their agreement shows little. RPBE has no dispersion, and can leave a molecule unbound on those structures, which acts as a false barrier to its landing, so its kinetics means little for bulky precursors.", "network": "The steps were listed by rule: the loss of each ligand, the scissions of small fragments, chosen transfers of H and of ligands, and the ways to volatile products. A step outside that list may be faster. A metal complex or silane that any of our cycles doses is taken only in the pose in which it lands, even where a step makes it on the face. Some have a form that is lower by 0.2 to about 2 eV, so such a step can be far too slow.", "rates": "Harmonic transition-state theory, on the adsorbates' own modes less a saddle's lowest, with those under 50 cm⁻¹ raised to that, and ideal gases with their full entropy. There's no tunnelling, and equivalent paths count once. Diffusion and a molecule's landing in its adsorbed state are assumed to have no barrier. An atom joins or leaves a solid, with no barrier, as a bare adatom. On a flat face a lone one usually lies well above the solid, so the last ligand may leave more easily at a real step or island. A metal atom can also do so with one of the face's O, as at a kink, and in a further run with one halogen. Either can give etching, which may or may not be real. Where DFT's layers of a compound film's own elements, or of Al or Zn, gather into islands, atoms also pass straight between those and the solids, which can speed etching as well as growth, though a step's values are a lone adatom's. Other atoms first have to leave theirs.", "simulation": "Our own mean-field rate equations, with 15 sites a nm² and nothing fitted to measurements, ran from the clean face for up to 100 cycles. Residues can go on building up for thousands, so even a growth that isn't marked as still changing may later fall, or stop. By-products never return, one with a metal, Si or B but no C or H leaves no faster than its vapour pressure in that functional allows (where it isn't also a reactant, and the calculated solids and 100 Pa of O2 can make it up; RPBE's is often many powers of ten above the others', and can give false etching), and the face keeps its structure. In a cycle, residues stay on top and block the face, and a solid that their chemical potentials favour is only noted. The precursor was also run by itself, on the steps that all its cycles on this face share, and once more with its metal's carbides, nitrides, oxides and phosphides free to grow and one atomic layer of the film within reach. Any carbon of its own can also become graphite, with no barrier, in a third such run, and in no other. In those three its own O, and its N except on a nitride, are crowded as its other fragments are. No other solid has a surface of its own, so the model can miss the growth of an oxide that ends a real window. The cycles ended sooner only where they repeated exactly, or were very slow to integrate. Any others are marked as still changing if their deposit varied by over 5% plus 0.005 atoms a nm² in the last 30, unless they swing. A swing's mean can depend on the time steps. Si or B that nothing takes up stays adsorbed, so its dose limits itself by assumption. Bare foreign adatoms that are under 1e-20 a site name no solid, unless the face also holds islands of them, or bare carbon chains.", "crowding": "A fragment's binding weakens as in DFT's layers of it, or of one with the same two or more atoms other than H, and steeply beyond the densest, which a small cell can make too sharp for a large ligand. Any other, and NH3, is raised by the layer's spreading pressure times its van der Waals footprint, and if it's volatile by at most its binding. Any attraction in DFT's layers is left out, unless single atoms gather into islands. A gas with a calculated vapour pressure counts as volatile above 1e-4 Pa, a sharp switch that can itself start or stop the growth. Only this cycle's own layers lend their curves, so another cycle on this face may crowd the same fragment differently. A molecule that may lie on top of the layer takes almost no room, so one that evaporates slowly can pile up past a layer. A metal complex's saddle is raised as its reactants are, and any other by the mean of its two sides. There are no hydrogen bonds between unlike species, so NH3 and H2O are hindered too much. In 5678 of our rev-vdW-DF2 calculations of a fragment or a saddle in a layer of another, made after this rule was chosen, the mean rise was 0.52 eV, and 0.80 eV by this rule, whose mean error was 0.50 eV (77% of the rises' mean size). 40% of those layers were of O, CO, Cl or F, and 75% on pure metals. A full layer can jam, since a step's products need their whole size in it, which can give a false lack of growth. Growth can be very sensitive to those sizes: making one residue 7% smaller cut one cycle's a hundredfold, and giving fragments that differ only in H their own sizes, in place of one, moved some onsets by over 200 K, in several functionals alike. The model also assumes that H crowds only H, that bare metal atoms crowd only each other, that a co-reactant's own O, N, halogen, Si, B, Al or Zn species crowd only each other (but for O beside a halide or oxide precursor), and that all the rest crowd each other. In DFT's layers those groups do crowd each other. The assumption stands in for a real layer's defects and for reactions on top of it, so the groups' amounts can add up to more than a real face holds. One further run has a single group."}, "checks_against_measurements": ["This model missed our pass mark against published processes (70% of each outcome right, and temperatures within 50 K, better than guessing their median and 75% in order). So did an earlier version, whose cases guided its changes. It ran at its own doses, on flat faces, and is fitted to no case, but wasn't built blind to any. Growth counted, self-limited or not, at any temperature that the paper tried, unless one foreign solid stayed favoured. The figures are rev-vdW-DF2's. Its new cases are too few for a pass. Of 6 processes that grew the metal, it grew it in 3, but all of those are just old cases with one more dose. In 6 that grew an oxide or a nitride, it grew no metal, but nothing else either. For 7 precursors, its temperatures of decomposition were a mean 219 K from the published ones (42% of the absolute temperature; +162 K with its sign), or 120 K (23%; +40 K) if their carbon can become graphite, against 85 K for guessing their median. Many of the published ones are only upper bounds, and one is disputed. On the old cases, which are no test of the changes, it grew the metal in 19 of the 24 that did (RPBE in 4, and rev-vdW-DF2 in 2 if every adsorbate crowds every other), and wrongly in 3 of the 11 that didn't. It was off by 78 K (16%; +58 K) in 18 lowest reported temperatures of growth, against 47 K for guessing, and by 267 K (50%; +255 K) in 8 of decomposition, or 126 K (24%; +37 K) with graphite, against 86 K. Temperatures outside 50 to 650 °C count as those ends, and without graphite 9 of the 15 precursors didn't decompose below 650 °C. Most of the processes that grew the metal burn the ligands of Ru, Rh or Ir, and none confirms the model's growth from a chloride, or of a silicide or an aluminide.", "The model also missed our pass mark on published processes for Co, Cu, Ni, Pt, W and four nitrides, with no silicide or aluminide among them. They were listed beforehand, but the model was then changed after runs on closely related cycles, and a few weren't calculated. In rev-vdW-DF2 it grew the metal in 13 of 15 that did (7 if every adsorbate crowds every other, and 4 in RPBE), though two of those were only a Cu precursor's own decomposition. The count stayed at 13 until more of nitrogen's steps were added, which made it 14, but that came after these results had been seen, so the gain is no test. It grew the metal in just 2 of 12 more that had been set aside as poorer tests. It grew a conducting nitride in 2 of 10 that did, and only from 450 °C. Of 28 that gave an oxide, another nitride or nothing, it wrongly grew the conductor in 11 (4 with that crowding), and nothing in 14. With O₂ or O₃ as the only co-reactant, all 12 processes of Co, Cu, Ni and W really gave oxides, but it gave the metal in 7. It was off by a mean 122 K (23% of the absolute temperature; +89 K with its sign) in 11 lowest reported temperatures of growth, most of all on the nitrides, against 79 K for guessing their median. In 11 temperatures of decomposition, many only bounds and none on Cu or Ni, it was off by 264 K (51%; +264 K), or 135 K (26%; +84 K) with graphite, against 66 K. Those figures count as 650 °C the 2 that didn't grow below that, and the 7 that didn't decompose (1 with graphite).", "Against the tabulated enthalpies of 26 whole reactions of 12 precursors (halides, carbonyls and RuO₄), for each molecule of precursor, the mean absolute error was 1.57 eV (47% of the mean size) in rev-vdW-DF2, 1.59 (47%) in r²SCAN+rVV10, 1.94 (57%) in optB88-vdW and 1.76 (52%) in RPBE. Every one was too far uphill in every method, so the methods' spread doesn't show this error. VASP repeated three of them in all but RPBE, and was a further 0.05 to 0.36 eV uphill (2% to 13% of the error). In rev-vdW-DF2, 93 differences between them of over 0.3 eV (5.1 on average) were 15% off, and 95% had the right sign. So rev-vdW-DF2 missed our pass mark (0.5 eV and 15%). For 3 that burn two precursors' ligands, the mean absolute error was 5.53 eV (8.9% of the mean size) in rev-vdW-DF2, 4.46 (7.1%) in r²SCAN+rVV10, 5.67 (9.1%) in optB88-vdW and 4.88 (7.8%) in RPBE. So rev-vdW-DF2 missed our pass mark (the same).", "Against 15 barriers of small molecules on Ru, Rh, Ir and NiAl, derived from measurements (three are those of functionals that match molecular beams, one of them RPBE), the mean absolute error was 0.41 eV (46% of the mean size) in rev-vdW-DF2, 0.50 (55%) in r²SCAN+rVV10, 0.35 (39%) in optB88-vdW and 0.16 (18%) in RPBE. On average rev-vdW-DF2 put the 7 from the gas 0.56 eV (77%) too low, the 5 splittings on the surface 0.29 eV (31%) too low and the 3 recombinations 0.28 eV (22%) too high. In rev-vdW-DF2, 29 differences between them of over 0.2 eV (0.87 on average) were 58% off, and 86% had the right sign. So rev-vdW-DF2 missed our pass mark (0.2 eV and 25%, with differences under 50% off and 85% right in sign). RPBE met it. Trends between faces are barely tested. No measured case had a halogen, a precursor or a large ligand, or was on Mo or a silicide.", "Against 9 binding energies of H, O and small molecules on Ru, Rh and Ir, derived from measurements, the mean absolute error was 0.33 eV (29% of the mean size) in rev-vdW-DF2, 0.49 (43%) in r²SCAN+rVV10, 0.33 (29%) in optB88-vdW and 0.29 (25%) in RPBE. In rev-vdW-DF2, all of them were too strong. RPBE's error is mostly that of NH₃ and two alkanes, which it binds too weakly or not at all. In rev-vdW-DF2, 7 differences between them of over 0.2 eV (0.61 on average) were 25% off, and 100% had the right sign. So rev-vdW-DF2 missed our pass mark (0.2 eV and 25%, with differences under 50% off and 85% right in sign). Trends between faces are barely tested. No measured case had a halogen, a precursor or a large ligand, or was on Mo or a compound."], "this_network": {"fragments": 24, "steps": {"with a saddle": 25, "with no saddle on their lowest proposed path": 4, "dropped, since a fragment of theirs falls apart by itself": 1}, "layers": 6}, "how_steps_are_given": "Each functional's list is the reaction energy and the barrier (electronic, in eV), and log10 of the rate constant per second at 200, 300 and 400 °C. All are for the bare face, and count from reactants that lie apart, so crowding changes them. A rate is the constant times each reactant's coverage, and a landing's is for one site at its dose's pressure. The bonds and the prefactor are rev-vdW-DF2's, and the prefactor goes with the electronic barrier at 300 °C. The lists of fastest steps rank only scissions, chosen transfers and desorption, and not additions or most other reverse steps, which may be faster.", "cycle": {"simulation": "rev-vdW-DF2's at 375 °C", "outcome": "unlimited growth, with solid SiO2 favoured", "its last cycle's balance for each Ru atom, to two figures, without traces but with side reactions, which an endless supply of gas can make huge": "RuO4(g) → Ru(s) + 2 O2(g)", "route": "One closed route along that cycle's net flows, for one unit of Ru. Others run beside it, so its net reaction needn't be the balance. By rev-vdW-DF2's free energies, about 1e-6 Pa of each by-product would stop it, and the model lets none build up. On balance this route takes up no SiH4.", "net": {"reaction": "RuO4(g) → Ru(s) + 2 O2(g)", "electronic energy, and free energy at 200, 300 and 400 °C with each gas at 1 bar, in eV": {"rev-vdW-DF2": [3.29, 2.51, 2.35, 2.2], "r²SCAN+rVV10": [2.75, 1.97, 1.81, 1.65], "optB88-vdW": [3.45, 2.67, 2.51, 2.35], "RPBE": [3.46, 2.68, 2.52, 2.37]}, "agreement": "The functionals agree on the sign at 300 °C, where they differ by up to 0.71 eV, or 31% of its mean size.", "by_other_methods": {"about": "Enthalpy at 298 K, partly from measurement. The gases and the solid's free atoms are in each method, in Gaussians, with rev-vdW-DF2's vibrations. The atoms condense by their elements' measured enthalpies of sublimation (CRC Handbook, 2000), and a compound forms from its elements in rev-vdW-DF2. It has no spin–orbit coupling, whose lowering of a heavy atom would put deposition further downhill. No rate or simulation uses it. Against the tabulated enthalpies of 12 reductions of gaseous halides and oxides by H₂, the mean absolute error was 0.46 eV (20% of the mean size) in ωB97M-V, 0.55 (23%) in ωB97M(2) and 0.35 (15%) in CCSD(T). So ωB97M-V missed our pass mark (0.5 eV and 15%). On the 26 reactions by which the slabs' methods were checked, the mean absolute error was 0.72 eV (21% of the mean size) in ωB97M-V, 0.85 (25%) in ωB97M(2) and 0.32 (9.4%) in CCSD(T). On the 3 that burn ligands, the mean absolute error was 1.68 eV (2.7% of the mean size) in ωB97M-V, 1.68 (2.7%) in ωB97M(2) and 0.32 (2.1%) in CCSD(T) (on the 1 that gave a value). No scored case had Rh or Ir.", "enthalpy_at_25_°C_eV": {"CCSD(T)": 2.09, "ωB97M-V": 0.17, "ωB97M(2)": 2.53}}}, "doses": [{"dose": "RuO4", "sum": "RuO4(g) + 4 O* → RuO4* + 2 O2(g)", "steps": [{"step": "RuO4(g) → RuO4*", "rev-vdW-DF2": [-6.2, 0.0, 3.8, 3.8, 3.7], "r²SCAN+rVV10": [-7.02, 0.0, 3.8, 3.8, 3.7], "optB88-vdW": [-6.2, 0.0, 3.8, 3.8, 3.7], "RPBE": [-4.37, 0.0, 3.8, 3.8, 3.7]}, {"step": "2 O* → O2*, with no saddle by assumption", "times": "2", "note": "Many starts of O2* fell apart as they relaxed on the learned potential PET-MAD, so the simulation lets it split and rejoin with no saddle, beside any path that has one. DFT didn't test that.", "reaction_energy_eV": {"rev-vdW-DF2": 3.86, "r²SCAN+rVV10": 4.11, "optB88-vdW": 3.81, "RPBE": 3.61}}, {"step": "O2* → O2(g)", "times": "2", "rev-vdW-DF2": [2.42, 2.42, -9.1, -4.7, -1.7], "r²SCAN+rVV10": [2.37, 2.37, -8.6, -4.3, -1.3], "optB88-vdW": [2.47, 2.47, -9.6, -5.1, -2.0], "RPBE": [1.76, 1.76, -2.1, 1.1, 3.3], "log10_prefactor": 16.6}]}, {"dose": "SiH4", "sum": "RuO4* → Ru(s) + 4 O*", "steps": [{"step": "RuO4* → RuO3* + O*, with no saddle by assumption", "note": "Many starts of RuO4* fell apart as they relaxed on the learned potential PET-MAD, so the simulation lets it split and rejoin with no saddle, beside any path that has one. DFT didn't test that.", "reaction_energy_eV": {"rev-vdW-DF2": -0.55, "r²SCAN+rVV10": -0.62, "optB88-vdW": -0.46, "RPBE": -0.39}}, {"step": "RuO3* → RuO2* + O*", "rev-vdW-DF2": [-1.32, 0.12, 12.0, 12.2, 12.3], "r²SCAN+rVV10": [-1.35, 0.21, 10.9, 11.4, 11.6], "optB88-vdW": [-1.31, 0.1, 12.2, 12.4, 12.5], "RPBE": [-1.36, 0.0, 13.0, 13.1, 13.1], "bonds_at_the_saddle": "Ru–O 2.28 Å", "log10_prefactor": 13.2}, {"step": "RuO2* → RuO* + O*", "rev-vdW-DF2": [-0.11, 0.71, 6.1, 7.4, 8.4], "r²SCAN+rVV10": [-0.12, 0.82, 4.9, 6.4, 7.5], "optB88-vdW": [-0.1, 0.69, 6.2, 7.5, 8.4], "RPBE": [-0.18, 0.41, 9.3, 10.0, 10.6], "bonds_at_the_saddle": "Ru–O 2.32 Å", "log10_prefactor": 13.6}, {"step": "RuO* → Ru(s) + O*, as at a kink, with no saddle by assumption", "reaction_energy_eV": {"rev-vdW-DF2": -1.1, "r²SCAN+rVV10": -1.09, "optB88-vdW": -1.05, "RPBE": -0.99}}]}]}, "competing_reactions": {"fastest_steps_of_each_reactant_and_ligand": {"RuO4*": [{"step": "RuO4* → RuO3* + O*, with no saddle by assumption", "values": "as above"}, {"step": "RuO4* → RuO3* + O*", "rev-vdW-DF2": [-0.55, 0.12, 11.3, 11.5, 11.7], "r²SCAN+rVV10": [-0.62, 0.16, 10.8, 11.1, 11.3], "optB88-vdW": [-0.46, 0.14, 11.1, 11.3, 11.5], "RPBE": [-0.39, 0.06, 11.9, 12.0, 12.1], "bonds_at_the_saddle": "Ru–O 2.86 Å", "log10_prefactor": 12.6}, {"step": "RuO4* → RuO4(g)", "rev-vdW-DF2": [6.2, 6.2, -48.8, -37.4, -29.4], "r²SCAN+rVV10": [7.02, 7.02, -57.5, -44.6, -35.5], "optB88-vdW": [6.2, 6.2, -48.7, -37.4, -29.4], "RPBE": [4.37, 4.37, -29.3, -21.3, -15.7], "log10_prefactor": 17.1}], "SiH4*": [{"step": "SiH4* → SiH3* + H*", "note": "Its lowest proposed path had no saddle. Any further barrier is the height of a pose on that path over the lowest one. In DFT further bonds parted beyond its top.", "rev-vdW-DF2": [-1.04, 0.0, 13.0, 13.1, 13.1], "r²SCAN+rVV10": [-1.18, 0.0, 13.0, 13.1, 13.1], "optB88-vdW": [-0.92, 0.0, 13.0, 13.1, 13.1], "RPBE": [-0.9, 0.0, 13.0, 13.1, 13.1], "log10_prefactor": 13.1}, {"step": "SiH4* → SiH* + 3 H*, with no saddle by assumption", "note": "Many starts of SiH4* fell apart as they relaxed on the learned potential PET-MAD, so the simulation lets it split and rejoin with no saddle, beside any path that has one. DFT didn't test that.", "reaction_energy_eV": {"rev-vdW-DF2": -2.19, "r²SCAN+rVV10": -2.43, "optB88-vdW": -1.97, "RPBE": -1.95}}, {"step": "SiH4* → SiH4(g)", "rev-vdW-DF2": [2.22, 2.22, -9.1, -5.0, -2.2], "r²SCAN+rVV10": [2.57, 2.57, -12.8, -8.1, -4.8], "optB88-vdW": [2.09, 2.09, -7.7, -3.8, -1.2], "RPBE": [1.6, 1.6, -2.5, 0.4, 2.5], "log10_prefactor": 14.5}]}, "the_precursor_alone": {"about": "One dose and purge of the precursor on the clean face at 400 °C, in rev-vdW-DF2's simulation.", "gases_given_off_less_taken_up_per_nm2": {"RuO4(g)": -5.4, "O2(g)": 3.4, "RuO3(g)": 0.018}, "left_on_each_nm2": {"RuO4*": 3.1, "O*": 2.3}, "one_of_its_routes": "RuO4(g) → RuO4*", "steps": [{"step": "RuO4(g) → RuO4*", "values": "as above"}]}, "by_thermodynamics": {"about": "Each reactant's most favourable overall reaction by itself or with the film, whatever its rate, among the calculated solids and this network's gases, by rev-vdW-DF2's free energy at 300 °C.", "RuO4": {"reaction": "Ru(s) + RuO4(g) → 2 RuO2(s)", "electronic energy, and free energy at 200, 300 and 400 °C with each gas at 1 bar, in eV": {"rev-vdW-DF2": [-3.74, -2.61, -2.39, -2.17], "r²SCAN+rVV10": [-4.71, -3.58, -3.36, -3.14], "optB88-vdW": [-4.13, -3.0, -2.77, -2.55], "RPBE": [-1.54, -0.41, -0.18, 0.04]}, "agreement": "The functionals agree on the sign at 300 °C, where they differ by up to 3.18 eV, or 146% of its mean size."}, "SiH4": {"reaction": "Ru(s) + SiH4(g) → RuSi(s) + 2 H2(g)", "electronic energy, and free energy at 200, 300 and 400 °C with each gas at 1 bar, in eV": {"rev-vdW-DF2": [-1.39, -1.91, -2.01, -2.11], "r²SCAN+rVV10": [-1.5, -2.02, -2.12, -2.22], "optB88-vdW": [-1.15, -1.67, -1.76, -1.87], "RPBE": [-1.21, -1.73, -1.83, -1.93]}, "agreement": "The functionals agree on the sign at 300 °C, where they differ by up to 0.36 eV, or 19% of its mean size."}}, "decomposition_in_the_gas": {"method": "Single points in Gaussian bases in our DFT code, on PBE0-D3(BJ) structures, for the single steps that a search with the learned potential OrbMol-v2 found likeliest. Saddles have transition-state theory's rates, and bonds that break without one a ceiling, from rejoining at every collision. The rates are for 10 Pa of the vapour in 100 Pa of N2, and are forward ones alone, so less is lost where the products rejoin. Surfaces, chains and routes of several steps aren't counted, and can be far faster. Against 5 measured rates of silanes' and aluminium alkyls' eliminations at high pressure, the rates were off by a mean factor of 18.1 in ωB97M-V, 19.8 in PBE0-D3(BJ) and 86.0 in r²SCAN-D4. As free-energy barriers, in ωB97M-V, 8 differences between them of over 0.2 eV (0.68 on average) were 29% off, and 100% had the right sign. So ωB97M-V missed our pass mark (tenfold, with differences under 50% off and 85% right in sign). No transition metal's rate was checked, nor the slowing at low pressure. These rates aren't in the simulation.", "RuO4": {"fastest_at_400_°C": "RuO4 → RuO3 + O", "doubts": ["Some of these results are doubtful; see the notes after them."], "log10 of a ceiling on the calculated channels' forward rate per second at 200, 300 and 400 °C": {"ωB97M-V": [-20.2, -14.3, -10.3], "PBE0-D3(BJ)": [-25.2, -18.4, -13.7], "r²SCAN-D4": [-33.4, -25.1, -19.3], "ωB97M(2)": [-27.5, -20.3, -15.3], "CCSD(T)": [-25.0, -18.2, -13.6]}, "notes_on_the_results": {"doubts": ["The total lacks RuO4 → RuO2 + O2, which has no rate but may be faster."]}}, "SiH4": {"fastest_at_400_°C": "SiH4 → SiH2 + H2", "doubts": ["This molecule is one of the check's. At 837 °C and high pressure, ωB97M-V's rate for single molecules is 7.4 times too slow."], "log10 of the calculated channels' forward rate per second at 200, 300 and 400 °C": {"ωB97M-V": [-13.9, -9.4, -6.3], "PBE0-D3(BJ)": [-14.8, -10.2, -6.9], "r²SCAN-D4": [-15.2, -10.5, -7.2], "ωB97M(2)": [-14.9, -10.2, -7.0], "CCSD(T)": [-14.4, -9.8, -6.7]}}}}, "simulated_growth": {"about": "Simulated every 25 °C. Growth is the metal's atoms a nm² in the last cycle, and counts from 0.15. It's unlimited, as in chemical vapour deposition, if it's over 30 or if a dose of the precursor by itself still deposits over a quarter as much after 200 to 1,900 s of it, on the shared steps, which lack any traps or routes that this cycle's add. That deposit may then still be changing, by tenfold or more. What one reactant deposits otherwise is named at about that share, and etching is a net loss of the metal. Such rates assume an endless supply of gas. Self-limited growth needn't be saturated, since the cycle may clear the residues that stop a reactant by itself. A window is where growth is self-limited, the metal's share of the deposit is within 9 at.% of the film's, the precursor doesn't go on depositing with its residues, and no foreign solid is named. One is named only if it's favoured at the end of every dose (in unlimited growth, of the precursor's), among the elements and the incomplete set of compounds, nearly all binary, that were calculated. The face also has to hold over one atom a nm² of each of its foreign elements, even if only in whole ligands, so a solid may be favoured within a window too. Of several, the one that gains most for each of its atoms is named, though another may be more stable. All four functionals put every checked deposition from a halide, a carbonyl or RuO4 too far uphill, by about half of its enthalpy's mean size, so a lack of growth, or etching, may be false even where they agree.", "doubt": "RuO3 leaves as fast as its vapour pressure in the model allows at 425 to 650 °C in rev-vdW-DF2; 625 to 650 °C in r²SCAN+rVV10; 450 to 650 °C in optB88-vdW. That rate is an upper bound, and the pressure can be several powers of ten off, so any etching, onset or end of growth there is unsure. Up to 400 °C the film is etched as RuO3 in only some functionals (300 to 400 °C in RPBE), so that may be their error. At 300 °C that gas's vapour pressure is about 1e-9 Pa in rev-vdW-DF2, 1e-15 Pa in r²SCAN+rVV10, 1e-10 Pa in optB88-vdW and 1e3 Pa in RPBE. In rev-vdW-DF2 at 50 to 450 °C the cycles leave over 1.5 units of adsorbed oxide on each nm². It's crowded by its footprint, a rough rule on which the growth can depend strongly.", "rev-vdW-DF2": {"outcomes": {"50 to 275 °C": "no growth of Ru, with solid SiO2 favoured", "300 to 350 °C": "no growth of Ru, with solid Si favoured", "375 °C": "unlimited growth, with solid SiO2 favoured", "400 to 425 °C": "unlimited growth, with solid SiO2 favoured; the precursor by itself deposits more if its residues can form RuO2", "450 to 650 °C": "unlimited growth, with solid Si favoured; the precursor by itself deposits more if its residues can form RuO2"}, "°C": [100, 150, 200, 250, 300, 350, 400], "Ru from the precursor alone": [0, 0, 0, 0, 0, 0.014, 0.24], "the same if its residues can form solids": [0, 0, 0, 0, 0, 0.007, 3.0], "at_350_°C_where_the_cycles_give_no_growth": {"left_on_each_nm2": {"Si*": 20, "RuO4*": 3.6, "O*": 1.1}, "most_limiting_step": "O2* → O2(g), in the dose and purge of RuO4. Its barrier on the bare face is 2.42 eV. Made ten times faster both ways, it raises the growth a few cycles later from 0.033 to 0.091, the most of 4 tried that pile up no residue. Over the last 20 of 200 more cycles the mean growth is 0.091 with that haste, and 0.033 without."}}, "r²SCAN+rVV10": {"outcomes": {"50 to 150 °C": "no growth of Ru, with solid SiO2 favoured", "175 to 400 °C": "no growth of Ru, with solid Si favoured", "425 to 650 °C": "unlimited growth, with solid Si favoured; the precursor by itself deposits more if its residues can form RuO2"}, "°C": [100, 150, 200, 250, 300, 350, 400], "Ru from the precursor alone": [0, 0, 0, 0, 0, 0, 0.034], "the same if its residues can form solids": [0, 0, 0, 0, 0, 0, 0.056], "at_400_°C_where_the_cycles_give_no_growth": {"left_on_each_nm2": {"Si*": 20, "RuO4*": 3.9, "O*": 0.35}, "most_limiting_step": "RuO2* → RuO* + O*, in the dose and purge of SiH4. Its barrier on the bare face is 0.82 eV. Made ten times faster both ways, it raises the growth a few cycles later from 0.085 to 0.16, the most of 5 tried that pile up no residue. Over the last 20 of 200 more cycles the mean growth is 0.16 with that haste, and 0.085 without."}}, "optB88-vdW": {"outcomes": {"50 to 375 °C": "no growth of Ru, with solid SiO2 favoured", "400 to 525 °C": "unlimited growth, with solid SiO2 favoured; the precursor by itself deposits more if its residues can form RuO2", "550 to 650 °C": "unlimited growth, with solid Si favoured; the precursor by itself deposits more if its residues can form RuO2"}, "°C": [100, 150, 200, 250, 300, 350, 400], "Ru from the precursor alone": [0, 0, 0, 0, 0, 0.0076, 0.13], "the same if its residues can form solids": [0, 0, 0, 0, 0, 0.012, 0.34], "at_375_°C_where_the_cycles_give_no_growth": {"left_on_each_nm2": {"Si*": 20, "RuO4*": 3.4, "O*": 1.5}, "most_limiting_step": "O2* → O2(g), in the dose and purge of RuO4. Its barrier on the bare face is 2.47 eV. Made ten times faster both ways, it raises the growth a few cycles later from 0.086 to 0.2, the most of 4 tried that pile up no residue. Over the last 20 of 200 more cycles the mean growth is 0.2 with that haste, and 0.086 without."}}, "RPBE": {"outcomes": {"50 to 275 °C": "no growth of Ru, with solid SiO2 favoured", "300 to 400 °C": "etching, with solid SiO2 favoured", "425 to 475 °C": "etching, with solid Si favoured", "500 to 600 °C": "the equations couldn't be integrated", "625 to 650 °C": "etching"}, "°C": [100, 150, 200, 250, 300, 350, 400], "Ru from the precursor alone": [0, 0, -0.015, -0.038, -0.25, -4.7, -47], "at_275_°C_where_the_cycles_give_no_growth": {"left_on_each_nm2": {"Si*": 20, "O*": 8.1, "RuO4*": 0.2}}}, "rev-vdW-DF2, if every adsorbate crowds every other": {"50 to 100 °C": "no growth of Ru, with solid RuO2 favoured", "125 to 375 °C": "no growth of Ru, with solid SiO2 favoured", "400 to 575 °C": "no growth of Ru, with solid SiO2 favoured; the precursor by itself deposits more if its residues can form RuO2", "600 to 650 °C": "no growth of Ru, with solid Ru2Si3 favoured; the precursor by itself deposits more if its residues can form RuO2"}}, "one_simulated_cycle": {"about": "Cycle 100 of rev-vdW-DF2's simulation at 375 °C, on each nm². Only the largest amounts are given.", "doses": [{"dose": "RuO4", "gases_given_off_less_taken_up": {"O2(g)": 0.34, "RuO4(g)": -0.27}, "left_after_its_purge": {"Si*": 20, "RuO4*": 3.4, "O*": 1.5}}, {"dose": "SiH4", "gases_given_off_less_taken_up": {"RuO4(g)": 0.096}, "left_after_its_purge": {"Si*": 20, "RuO4*": 3.2, "O*": 2.1}}]}, "simulated_window_up_to_400_°C": {"rev-vdW-DF2": "none", "r²SCAN+rVV10": "none", "optB88-vdW": "none", "RPBE": "none", "agreement": "No functional has one.", "rev-vdW-DF2, if every adsorbate crowds every other": "none"}}